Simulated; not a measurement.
{"formula": "BiO(IO3)", "space_group": "Pca2_1", "property": "point defect", "of": {"defect": "Pb on Bi's site"}, "method": {"name": "r²SCAN+rVV10 supercell at one k-point, searched from several starting structures in PBEsol, relaxed in VASP, given its energies by single points in our DFT code, corrected for its size, and set against HSE06's band edges", "program": "VASP 6.6.1 for the supercells' structures, with our DFT code for their energies, our DFT code for the band edges and the permittivity, and pydefect 0.10.1 for the correction", "known_error": "Twenty-four acceptors' levels were 0.26 eV from measured ones on average, and mostly too deep; formation energies were 0.5 eV off for Schottky and Frenkel pairs, nearly all in halides, and a like calculation of neutral oxygen vacancies was 0.8 eV off. All those tests but the oxygen vacancies' had VASP's energies for the supercells, and not our DFT code's. The cells weren't relaxed again in our DFT code, which would usually change the energies only slightly. A capture's relaxation and emission peak are more sensitive to that."}, "notes": ["Charges from +1 to −1 were calculated, in a supercell of 96 atoms whose images lie 11.4 Å apart. There, at one mean-value k-point, away from Γ, VASP relaxed nine defect structures with PBEsol, and then, with r²SCAN+rVV10, the best at each charge that the defect held. A relaxation stops, often at its first step in the second functional, once it is predicted to gain under 4 meV more in the first or 8 meV in the second, and that gain is counted. One that runs out of steps may have up to 50 meV left. The size correction (after Kumagai and Oba) uses a static permittivity of 17 to 41 by axis.", "Spin–orbit coupling is left out, and could move a level in the 6p shell of Pb by half an eV or more, though hardly one in its 6s shell.", "Only the nearest neighbours are listed, so longer bonds may be left out. In such a compound of Bi, HSE06's gap may be too wide as well as too narrow, and the levels' depths err with it. The edges' error also passes into the formation energies of charged states, and of those with a shallow or localised carrier.", "The remaining notes are on the crystal's structure and ground state.", "Without spin–orbit coupling, a wide gap in r²SCAN+rVV10 of an oxide of Bi is typically within about 10% of the measured edge of absorption.", "With spin–orbit coupling a gap in r²SCAN+rVV10 is usually too narrow, so it needn't be nearer the real one than the gap without."], "values": {"host_band_gap_eV": 3.54, "stable_charges": [1, -1], "further_charges_may_be_stable": true, "transition_levels": [{"charges": "+1/-1", "above_valence_band_eV": 1.17, "below_conduction_band_eV": 2.38}], "formation_energy_with_fermi_level_at_valence_band_top_eV": {"+1": -0.3, "0": 0.96, "-1": 2.03}, "formation_energy_with_fermi_level_in_mid_gap_eV": 0.26, "growth_for_these_energies": {"chemical_potentials_from_elements_at_0_K_eV": {"Pb": -2.58, "Bi": -2.97}, "in_equilibrium_with": ["I₂ gas at 1000 K and 1 bar", "solid Bi₄O₇ from the Materials Project", "solid Pb₂Bi₂O₇ (structure by analogy)"]}, "capture_of_a_carrier": {"charge_before": 0, "captures": "electron", "zero_phonon_line_eV": 2.47, "relaxation_energy_eV": 0.87, "mean_phonon_energy_meV": 54, "huang_rhys_factor": null, "classical_barrier_to_nonradiative_capture_eV": null, "emission_peak_if_radiative_eV": 1.6, "emission_width_at_300_K_eV": 0.58}}, "structure": {"cell": {"a": 5.621, "b": 11.016, "c": 5.702}, "sites": [["Bi", "4a", 0.016, 0.1102, 0], ["I", "4a", 0.0021, 0.368, 0.4776], ["O", "4a", 0.1177, 0.2189, 0.3859], ["O", "4a", 0.1531, 0.7017, 0.227], ["O", "4a", 0.2398, 0.001, 0.7359], ["O", "4a", 0.2418, 0.4315, 0.1342]], "relaxed_in": "r²SCAN+rVV10", "starting_structure": "a measured one from the Crystallography Open Database"}, "ground_state": {"method": "r²SCAN+rVV10", "program": "our DFT code", "energy_above_hull_meV_per_atom": 0, "magnetic_order": "none"}, "notes_on_the_results": {"notes": ["Aligned by the mean electrostatic potential, HSE06's valence-band top lies 0.53 eV below r²SCAN+rVV10's, and its conduction-band bottom 0.27 eV above r²SCAN+rVV10's, whose gap is 2.74 eV with the supercell's settings. These values leave out spin–orbit coupling, which narrows the ground state's gap by 0.23 eV. Unless it is said below, a deep level stays put while those edges move, so its depth changes by that edge's shift.", "The formation energies and levels are from single points in our DFT code with r²SCAN+rVV10, at the same k-point, on the structures that VASP relaxed: the perfect cell's and the defect's at charges of +1, 0 and −1, and also as the trapped hole distorts it. The elements' energies are our DFT code's too, as the chemical potentials are. The structures, the spins, the orbitals that decide which states count and the relaxation that follows a capture are VASP's. So are r²SCAN's own gap and band edges above, and the energy by which the perfect crystal traps a carrier, which therefore compares only roughly with the energies here.", "The level (+1/−1) takes more than one electron at once, but there the charge 0 lies 0.09 eV higher, so near that a negative U isn't shown.", "At a charge of −1, it has 7 O at 2.48 to 2.71 Å, where Bi had 7 O at 2.27 to 2.76 Å. At a charge of +1, it has 7 O at 2.22 to 2.49 Å, where Bi had 7 O at 2.27 to 2.76 Å.", "By these energies the crystal can't form from I₂ and O₂ at 1000 K and 1 bar (−1.06 eV for I and −1.10 eV for O), so the growth that needs the least of those gases is taken, whether or not it is the best.", "At a charge of 0 the defect can capture an electron from the conduction-band bottom, which frees 2.47 eV. The atoms then move, by 3.2 amu^½ Å in mass-weighted distance, and give 0.87 eV to phonons, so the emission peaks at 1.60 eV. Of that relaxation, 0.26 eV is the correction for the cell's size, mostly for the ions' polarisation beyond it. The motion and its forces are only those within the cell. By the forces that set off that motion, the phonons' mean energy is 54 meV. That makes the band 0.51 eV wide at half its height in the cold, and 0.58 eV at 300 K. The classical barrier to capture and the Huang–Rhys factor are too sensitive to the small forces that were left on the initial structure to be given. Any error in HSE06's gap passes into these energies. This capture is at the level (0/−1), 1.07 eV above the valence-band top and 2.47 eV below the conduction-band bottom. That isn't among the levels above, since the state at a charge of 0 misses being stable by 0.09 eV where it comes nearest. In that state, with one unpaired electron and 56% of the atoms' spin on one Pb and two O, it has 7 O at 2.33 to 2.68 Å, where Bi had 7 O at 2.27 to 2.76 Å. Stiff modes rule the phonons' mean energy, so a Huang–Rhys factor made from it would be a lower bound. The electron is taken from its band's edge, though by this method it first traps itself in this crystal, by perhaps 0.24 eV, which would lower the zero-phonon line by as much. In our tests in GaN, this method's emission peaks were 0.15 to 0.9 eV too low.", "With the Fermi level less than 0.30 eV above the valence-band top, or less than 1.51 eV below the conduction-band bottom, its energy is below zero, so it would form until it had pushed the Fermi level back."]}, "run_times": {"this_property": ["Our DFT code, r²SCAN single point (24 atoms, 24 k-points): 15 s on 4 vCPUs (AMD EPYC).", "Our DFT code, r²SCAN single point (24 atoms, 120 k-points): 10 s on 16 vCPUs (AMD EPYC).", "Our DFT code, r²SCAN single point with band energies, 3 runs (24 atoms, 24 k-points): from 13 s (bands at 48 k-points) to 21 s (bands at 61 k-points) on 16 vCPUs, summing to 54 s.", "Our DFT code, HSE06 single point with band energies (24 atoms, 24 k-points, bands at 4 k-points): 2.8 min on 16 vCPUs (AMD EPYC).", "Our DFT code, r²SCAN single point with band energies (24 atoms, 75 k-points, bands at 4 k-points): 31 s on 4 vCPUs (AMD EPYC).", "Our DFT code, r²SCAN DFPT Γ-point phonons, permittivity and Born charges with their ground state (24 atoms, 24 k-points, further k-points of its own for the field's response): 1.8 min on 16 vCPUs (AMD EPYC).", "Our DFT code, r²SCAN DFPT Γ-point phonons with their ground state (24 atoms, 100 k-points): 3.3 min on 16 vCPUs (AMD EPYC).", "pydefect, finite-size charge corrections, 18 runs: 2 to 4 s each on 4 vCPUs, summing to 39 s.", "Our DFT code, r²SCAN+rVV10 single point, 5 runs (96 atoms, 1 k-point): from 1.8 min (charged cell) to 3.4 min (spin-polarised) on 4 vCPUs (Intel Xeon), summing to 11 min.", "Our DFT code, r²SCAN+rVV10 single point with band energies, 2 runs (24 atoms, 75 k-points): 58 s (bands at 4 k-points) and 77 s (bands at 14 k-points) on 4 vCPUs (Intel Xeon).", "Its runs, timed or not, include those on the perfect crystal, and any on an element, but not those behind its hull of competing phases."]}}